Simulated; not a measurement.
{"formula": "Na2MnGe2Se6", "space_group": "I4/mcm", "property": "the gap and the moments in a hybrid functional", "method": {"name": "a hybrid functional, starting from the crystal as relaxed in r²SCAN+rVV10", "program": "dft", "settings": {"hybrid": "r2SCAN0"}, "run_in": "r²SCAN0", "as_run": ["The DFT code calculated the crystal as relaxed in r²SCAN+rVV10, with no atom moved and in its magnetic order, in r²SCAN0, which has 25% exact exchange at every range, with the rest of exchange and correlation from r²SCAN."], "in_general": "Bands and any moments are made self-consistent in the hybrid from the ground state's magnetic order, with atoms held and without spin–orbit coupling. The less a crystal screens, the more exact exchange it needs. In our tests against 125 nonmagnetic solids' measured gaps, HSE06 was mostly nearer where PBE0 gave under 5 eV, which averaged 0.5 too wide. PBE0 was nearer above. Beyond 6.5 eV both fell short. The DFT code gives the levels and the moments, and our own scripts find the band edges among them."}, "notes": ["The DFT code calculated the crystal as relaxed in r²SCAN+rVV10, with no atom moved and in its magnetic order, in r²SCAN0, which has 25% exact exchange at every range, with the rest of exchange and correlation from r²SCAN."], "structure": {"cell": {"a": 7.745, "c": 18.98}, "sites": [["Na", "8f", 0, 0, 0.1116], ["Mn", "4b", 0, 0.5, 0.25], ["Ge", "8g", 0, 0.5, 0.0848], ["Se", "8h", 0.1639, 0.6639, 0], ["Se", "16l", 0.1712, 0.6712, 0.3411]], "relaxed_in": "r²SCAN+rVV10", "starting_structure": "a measured one from the Crystallography Open Database"}, "values": {"band_gap_by_r²SCAN0_in_eV": 3.25}, "notes_on_the_results": {"notes": ["Band gap (r²SCAN0): 3.25 eV, indirect. The least direct gap is 3.30 eV. That is in the zone of the magnetic cell, which is twice as large as the crystal's primitive cell and folds its bands. r²SCAN+rVV10's own gap is 1.57 eV, and its least direct gap is 1.60 eV.", "Moments in r²SCAN0: Mn 4.45 (4.29 before) μB, with a net moment of 0.00 μB per formula unit."]}, "run_times": {"this_calculation": ["r²SCAN0 single point with band energies (44 atoms, 9 k-points, bands at 2 k-points, spin-polarised): 89 s on 32 vCPUs (AMD EPYC)."]}}